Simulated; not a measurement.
{"formula": "C6H6CuN2O4", "space_group": "C2/c", "property": "orbital make-up of the electronic states", "method": {"name": "r²SCAN+rVV10, with Löwdin's projections of the states", "program": "our DFT code", "known_error": "In our tests on 61 crystals, our DFT code and VASP agreed within 0.05 eV on a centre and 1 point on a share nine times in ten, but another choice of orbitals often changes a share by 10 to 60% of itself, and typically moves a centre by 0.1 eV, or by 0.3 for an early metal's d and 0.7 for a metal's p."}, "notes": ["Our DFT code projects the states on free atoms' orbitals, made orthogonal by Löwdin's method, and our own script averages over energy, so counts and shares are approximate.", "A shell's centre is the mean energy of the middle 80% of its filled states, over all its element's atoms, and its marks are the means around their 10% and 90% points. Its count includes its share of the bonds, so a formally empty shell has one too.", "What a shell has below the lowest energy that is counted, as in the 2s bands of N, O and F, is left out, so its count can be short.", "Energies are from the valence-band top, and states are counted down to −12 eV. A shell may have gaps between its marks, so its centre is a mean and needn't be a level. Weight in a distant band can pull a mark far out, and the centre too.", "The shares of the highest filled and the lowest empty state are means over any states that are degenerate with them. Those within 0.3 eV can differ, since a flatter band nearby can outweigh that state.", "The rest of the states lies in shells that aren't named, such as most elements' outer s, or in no orbital, as between the atoms. Most metals' empty p shells aren't projected on, so their neighbours' counts and shares take in part of that weight.", "The remaining notes are on the crystal's structure and ground state.", "r²SCAN binds monovalent Cu in oxides too weakly against divalent Cu and the metal, by about 0.1 eV for each Cu atom in our test against measurement. So it makes Cu₂O unstable against CuO and Cu, though the real one is stable.", "Without a U, the gap in r²SCAN+rVV10 of a compound with moments on an open d shell can be several times too narrow.", "r²SCAN+rVV10 can choose the wrong magnetic order, or give one to a crystal that really has none."], "values": {"filled_shells": {"Cu 3d": {"electrons_per_atom": 9.3, "centre_eV": -2.05, "lower_mark_eV": -4.5, "upper_mark_eV": -0.5}, "C 2p": {"electrons_per_atom": 2.3, "centre_eV": -6.03, "lower_mark_eV": -9.1, "upper_mark_eV": -2.7}, "O 2p": {"electrons_per_atom": 4.8, "centre_eV": -3.7, "lower_mark_eV": -7.9, "upper_mark_eV": -0.9}, "N 2p": {"electrons_per_atom": 3.2, "centre_eV": -5.21, "lower_mark_eV": -8.6, "upper_mark_eV": -2.4}, "H 1s": {"electrons_per_atom": 0.7, "centre_eV": -6.5, "lower_mark_eV": -9.6, "upper_mark_eV": -1.8}}, "shares_within_0.3_eV_of_the_valence_band_top_percent": {"Cu 3d": 48, "O 2p": 35, "N 2p": 9, "C 2p": 2, "H 1s": 1, "the rest": 6}, "shares_within_0.3_eV_of_the_conduction_band_bottom_percent": {"Cu 3d": 60, "O 2p": 18, "N 2p": 12, "C 2p": 2, "H 1s": 1, "the rest": 7}, "shares_of_the_highest_filled_state_percent": {"Cu 3d": 54, "O 2p": 32, "N 2p": 6, "C 2p": 2, "the rest": 5}, "shares_of_the_lowest_empty_state_percent": {"Cu 3d": 61, "O 2p": 16, "N 2p": 13, "C 2p": 2, "H 1s": 2, "the rest": 7}}, "structure": {"cell": {"a": 13.921, "b": 7.59, "c": 8.451, "beta": 124.71}, "sites": [["Cu", "4c", 0.25, 0.25, 0], ["C", "4e", 0, 0.1653, 0.25], ["C", "4e", 0, 0.8122, 0.25], ["C", "8f", 0.1024, 0.071, 0.365], ["C", "8f", 0.1649, 0.4603, 0.6595], ["O", "8f", 0.1468, 0.4981, 0.0022], ["O", "8f", 0.2162, 0.3185, 0.7489], ["N", "8f", 0.102, 0.1057, 0.8617], ["H", "4e", 0, 0.3076, 0.25], ["H", "4e", 0, 0.6698, 0.25], ["H", "8f", 0.1363, 0.4509, 0.2282], ["H", "8f", 0.1862, 0.1343, 0.4597]], "relaxed_in": "r²SCAN+rVV10", "starting_structure": "a measured one from the Crystallography Open Database"}, "ground_state": {"method": "r²SCAN+rVV10", "program": "our DFT code", "energy_above_hull_meV_per_atom": 245, "magnetic_order": "antiferromagnetic"}, "run_times": {"this_property": ["Our DFT code, r²SCAN+rVV10 single point with density of states (76 atoms, 36 k-points, 280-point k-mesh for the density of states, spin-polarised): 5.8 min on 16 vCPUs (AMD EPYC)."]}}